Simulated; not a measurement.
{"material": "NiSb₂ on SiGe(110)", "family": "metallic compounds on silicon and germanium", "design": {"semiconductor": "SiGe", "face": "(110)", "contact": "NiSb2"}, "name": "NiSb₂ on SiGe(110)", "semiconductor": "SiGe", "semiconductor_face": "(110)", "contact": "NiSb2", "contact_structure": "relaxed from COD 9012553", "contact_space_group": "Pnnm", "spin": "none, so any magnetic order is left out", "terminating_element": null, "segregated_element": null, "method": "Periodic cells of alternating semiconductor and contact, each with two interfaces and its own orientation of the contact, which takes the strain. The learned potential PET-MAD chose each cell's endings and arrangement. Our DFT code then relaxed all but the semiconductor's middle in r²SCAN (PAW, 480 eV). A barrier joins r²SCAN's Fermi level to the bulk's HSE06 band edges through the electrostatic potential in that middle, with spin–orbit coupling in the valence edge. It and the interface energy are means of the cell's two interfaces. The interface energy is against the bulk semiconductor and the strained contact, whose strain energy is the learned potential's, at the chemical potentials given, which are in the middle of any range that is left free, and against the pure element for any added atoms. That with no reservoir has each cell at the potentials that favour it least, of those that the two crystals allow. A relaxation has settled once its forces are under 0.12 eV/Å and the next step promises under 0.03 eV, or once they are under 0.35 eV/Å and two steps have gained under 0.03 eV.", "check_against_measurements": {"summary": "This method failed its comparison with measurements on such contacts. Against published barriers of 12 compound contacts on Si and Ge, half of them sputtered nitrides and most with one reading, it was 0.30 eV off (root mean square). The difference between two contacts was 0.36 eV off, which is worse than the 0.26 eV of predicting none, and had the right sign in only 7 of 18 pairs that differ by 0.2 eV or more. Three of the nitrides, including the worst miss, had an amorphous layer at the interface, which the calculation lacks, but it fails without them too. SiGe and interface energies are unchecked. So these values are this method's, and aren't known to be a real contact's.", "properties": {}}, "notes": ["with one cell, the barrier is that of the arrangement found, and another search could give a different one", "every interface is clean and at 0 K; the search lets the outer 3 to 4 Å of each crystal mix, which for a reactive metal can take up most or all of the contact, as that may be only 11 Å thick", "the search is short and can miss the lowest arrangement, and the barriers have no image lowering or band bending", "the k-mesh is shifted to leave out the zone's centre, so states at a band's very edge aren't sampled; a negative barrier means that the Fermi level lies in the band, and its size is rough", "VASP supplied the band edges' small steps from the k-mesh to the true extrema, and the spin–orbit shift", "SiGe is an ordered crystal, which stands for the alloy with equal parts"], "caution": "Some of these results are doubtful; see the notes after them.", "electron_barrier_eV": 1.0, "hole_barrier_eV": 0.03, "hse06_band_gap_eV": 1.03, "interface_energy_J_per_m2": 0.41, "interface_energy_with_no_reservoir_J_per_m2": 0.41, "values_are": "means over the cells", "cells_without_a_result": 0, "barrier_standard_error_eV": 0.14, "barrier_standard_error_is": "from the 0.14 eV by which such a contact's cells usually scatter", "chemical_potentials_against_the_elements_eV": {"Si": 0.01, "Ge": 0.01, "Ni": -0.3, "Sb": -0.14}, "cells": [{"contact_face": "(010)", "contact_strains_percent": [6.8, 1.3], "area_angstrom2": 43.5, "formula": "Ge26Ni12Sb24Si26", "electron_barrier_eV": 1.0, "hole_barrier_eV": 0.03, "interface_energy_J_per_m2": 0.41, "k_mesh": [4, 4, 1], "largest_force_eV_per_angstrom": 0.075, "relaxation_settled": true, "thickest_mixed_layer_angstrom": 0.0, "contact_atoms": 36, "contact_atoms_over_3.6_angstrom_from_the_semiconductors": 26, "structure_from_the_learned_potential": {"lattice_angstrom": [[3.921, 5.545, 0.0], [-3.921, 5.545, 0.0], [-1.972, 2.772, 43.848]], "species": ["Sb", "Sb", "Sb", "Sb", "Ni", "Ni", "Sb", "Sb", "Si", "Si", "Ge", "Ge", "Ge", "Ge", "Si", "Si", "Si", "Si", "Ge", "Ge", "Si", "Si", "Ge", "Ge", "Si", "Si", "Ge", "Ge", "Si", "Si", "Ge", "Ge", "Si", "Si", "Ge", "Ge", "Si", "Si", "Ge", "Ge", "Si", "Si", "Ge", "Ge", "Si", "Si", "Ge", "Ge", "Ge", "Ge", "Si", "Si", "Si", "Si", "Ge", "Ge", "Ge", "Ge", "Si", "Si", "Sb", "Sb", "Ni", "Ni", "Sb", "Sb", "Sb", "Sb", "Ni", "Ni", "Sb", "Sb", "Sb", "Sb", "Ni", "Ni", "Sb", "Sb", "Sb", "Sb", "Ni", "Ni", "Sb", "Sb", "Sb", "Sb", "Ni", "Ni"], "cartesian_positions_angstrom": [[-1.954, 6.152, -16.526], [1.966, 6.152, -16.526], [0.005, 8.878, -15.098], [0.005, 3.334, -15.098], [-1.954, 7.345, -14.174], [1.967, 7.345, -14.174], [0.006, 5.818, -13.588], [0.006, 0.273, -13.588], [-1.952, 8.265, -12.021], [1.969, 8.266, -12.021], [0.01, 4.097, -11.584], [0.01, 9.642, -11.584], [1.968, 6.96, -9.917], [-1.953, 6.96, -9.917], [0.006, 5.571, -9.742], [0.006, 11.116, -9.742], [1.964, 8.313, -7.902], [-1.956, 8.313, -7.902], [0.006, 4.163, -7.811], [0.006, 9.707, -7.812], [-3.919, 5.552, -5.868], [0.002, 5.552, -5.868], [-1.956, 6.941, -5.906], [1.964, 6.941, -5.907], [-1.96, 8.317, -3.921], [-1.96, 2.772, -3.921], [0.0, 9.703, -3.921], [0.0, 4.158, -3.921], [0.0, 0.0, -1.96], [0.0, 5.545, -1.96], [-1.96, 6.931, -1.96], [1.96, 6.931, -1.96], [-1.96, 8.317, 0.0], [-1.96, 2.772, 0.0], [0.0, 9.703, 0.0], [0.0, 4.158, 0.0], [-3.921, 5.545, 1.96], [0.0, 5.545, 1.96], [-1.96, 6.931, 1.96], [1.96, 6.931, 1.96], [1.96, 2.772, 3.921], [-1.96, 2.772, 3.921], [0.0, 9.703, 3.921], [0.0, 4.158, 3.921], [-3.924, 5.552, 5.867], [-0.004, 5.552, 5.867], [-1.962, 6.941, 5.908], [1.958, 6.941, 5.908], [-0.004, 9.706, 7.811], [-0.004, 4.161, 7.811], [-1.966, 8.311, 7.904], [1.955, 8.312, 7.903], [-0.009, 5.565, 9.742], [-0.009, 11.109, 9.742], [-1.968, 6.953, 9.916], [1.953, 6.953, 9.916], [-0.007, 4.088, 11.583], [-0.007, 9.633, 11.583], [-1.968, 8.257, 12.021], [1.952, 8.257, 12.021], [-0.012, 0.268, 13.582], [-0.012, 5.813, 13.582], [-1.973, 7.339, 14.17], [1.948, 7.339, 14.17], [-0.011, 3.33, 15.096], [-0.011, 8.874, 15.096], [1.948, 6.147, 16.522], [-1.973, 6.147, 16.522], [-0.011, 4.584, 17.334], [-0.011, 10.128, 17.335], [-1.97, 3.046, 18.149], [1.95, 3.046, 18.149], [-0.009, 5.806, 19.584], [-0.009, 0.261, 19.585], [1.951, 7.354, 20.391], [-1.97, 7.354, 20.391], [-0.008, 8.901, 21.207], [-0.008, 3.356, 21.207], [1.951, 6.128, 22.639], [-1.969, 6.128, 22.639], [-0.008, 4.582, 23.454], [-0.008, 10.127, 23.454], [-1.968, 3.036, 24.26], [1.952, 3.036, 24.26], [-0.006, 5.82, 25.695], [-0.006, 0.276, 25.695], [1.953, 7.36, 26.511], [-1.968, 7.36, 26.511]]}, "structure_relaxed_in_r2scan": {"lattice_angstrom": [[3.921, 5.545, 0.0], [-3.921, 5.545, 0.0], [-1.977, 2.761, 44.032]], "species": ["Sb", "Sb", "Sb", "Sb", "Ni", "Ni", "Sb", "Sb", "Si", "Si", "Ge", "Ge", "Ge", "Ge", "Si", "Si", "Si", "Si", "Ge", "Ge", "Si", "Si", "Ge", "Ge", "Si", "Si", "Ge", "Ge", "Si", "Si", "Ge", "Ge", "Si", "Si", "Ge", "Ge", "Si", "Si", "Ge", "Ge", "Si", "Si", "Ge", "Ge", "Si", "Si", "Ge", "Ge", "Ge", "Ge", "Si", "Si", "Si", "Si", "Ge", "Ge", "Ge", "Ge", "Si", "Si", "Sb", "Sb", "Ni", "Ni", "Sb", "Sb", "Sb", "Sb", "Ni", "Ni", "Sb", "Sb", "Sb", "Sb", "Ni", "Ni", "Sb", "Sb", "Sb", "Sb", "Ni", "Ni", "Sb", "Sb", "Sb", "Sb", "Ni", "Ni"], "cartesian_positions_angstrom": [[-1.952, 6.193, -16.56], [1.969, 6.193, -16.56], [0.008, 8.935, -15.111], [0.008, 3.39, -15.111], [-1.952, 7.348, -14.187], [1.969, 7.348, -14.187], [0.009, 5.818, -13.543], [0.009, 0.274, -13.543], [-1.953, 8.235, -12.005], [1.968, 8.235, -12.005], [0.007, 4.072, -11.557], [0.007, 9.616, -11.557], [1.967, 6.942, -9.897], [-1.954, 6.942, -9.897], [0.006, 5.555, -9.708], [0.006, 11.1, -9.708], [1.965, 8.314, -7.893], [-1.956, 8.314, -7.892], [0.005, 4.159, -7.792], [0.005, 9.704, -7.792], [-3.918, 5.548, -5.858], [0.003, 5.548, -5.858], [-1.958, 6.942, -5.903], [1.963, 6.942, -5.903], [-1.96, 8.317, -3.921], [-1.96, 2.772, -3.921], [0.0, 9.703, -3.921], [0.0, 4.158, -3.921], [0.0, 0.0, -1.96], [0.0, 5.545, -1.96], [-1.96, 6.931, -1.96], [1.96, 6.931, -1.96], [-1.96, 8.317, 0.0], [-1.96, 2.772, 0.0], [0.0, 9.703, 0.0], [0.0, 4.158, 0.0], [-3.921, 5.545, 1.96], [0.0, 5.545, 1.96], [-1.96, 6.931, 1.96], [1.96, 6.931, 1.96], [1.96, 2.772, 3.921], [-1.96, 2.772, 3.921], [0.0, 9.703, 3.921], [0.0, 4.158, 3.921], [-3.923, 5.548, 5.852], [-0.003, 5.548, 5.852], [-1.963, 6.938, 5.896], [1.958, 6.938, 5.896], [-0.005, 9.7, 7.778], [-0.005, 4.155, 7.778], [-1.965, 8.312, 7.878], [1.955, 8.312, 7.878], [-0.007, 5.554, 9.687], [-0.007, 11.099, 9.687], [-1.967, 6.938, 9.876], [1.954, 6.938, 9.876], [-0.008, 4.066, 11.526], [-0.008, 9.611, 11.526], [-1.968, 8.232, 11.975], [1.952, 8.232, 11.975], [-0.009, 0.27, 13.504], [-0.009, 5.815, 13.504], [-1.969, 7.341, 14.146], [1.951, 7.341, 14.146], [-0.009, 3.38, 15.058], [-0.009, 8.925, 15.058], [1.951, 6.183, 16.504], [-1.97, 6.183, 16.504], [-0.01, 4.598, 17.326], [-0.01, 10.142, 17.326], [-1.97, 3.024, 18.148], [1.951, 3.024, 18.148], [-0.01, 5.795, 19.601], [-0.01, 0.251, 19.601], [1.951, 7.368, 20.426], [-1.97, 7.368, 20.426], [-0.01, 8.943, 21.252], [-0.01, 3.399, 21.252], [1.951, 6.17, 22.694], [-1.97, 6.17, 22.694], [-0.009, 4.593, 23.522], [-0.009, 10.138, 23.522], [-1.969, 3.018, 24.352], [1.951, 3.018, 24.352], [-0.009, 5.791, 25.807], [-0.009, 0.246, 25.807], [1.952, 7.367, 26.636], [-1.969, 7.367, 26.636]]}}], "notes_on_the_results": {"notes": ["at hole barriers under 0.13 eV the Fermi level is inside r²SCAN's own valence band, whose holes may hold the barrier up"]}, "run_times": ["structure search with the learned potential PET-MAD, 5 runs (80 to 165 atoms): 365 to 695 s each on 16 vCPUs (AMD EPYC).", "r²SCAN relaxation in our DFT code (88 atoms): 63 s on 16 vCPUs (Intel Xeon).", "r²SCAN single point in our DFT code (88 atoms): 279 s on 16 vCPUs (AMD EPYC)."]}